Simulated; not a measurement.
{"formula": "C4H8Br2N4", "space_group": "P2_1/c", "property": "effective masses", "method": {"name": "r²SCAN+rVV10 without spin–orbit coupling or phonons, as the bare bands' conductivity masses, averaged over each edge's carriers at 300 K", "program": "The DFT code and BoltzTraP2 26.3.1"}, "notes": ["A carrier's mass is the harmonic mean over directions.", "The distance to the next band is the least at one k-point, among the states within 0.1 eV of the edge.", "A density-of-states mass gives the effective density of states at 300 K, and can lie under the conductivity mass where a band isn't parabolic.", "Values are capped at 50 mₑ. A heavier mass is only rough, and the interpolation's noise can make it far too light.", "Coordinates of k are in the reciprocal axes of the conventional cell.", "The remaining notes are on the crystal's structure and ground state.", "In a crystal of molecules, the gap in r²SCAN+rVV10 was typically 35 to 45% narrower than by G₀W₀ in our tests."], "values": {"electron_mass_mₑ": 4.8, "electron_masses_by_direction_mₑ": {"along b": 1.8, "at 20° from the normal to the ab plane": 19, "at 20° from a": 35}, "electron_density_of_states_mass_mₑ": 7.5, "effective_density_of_conduction_states_at_300_K_per_cm3": 5.2e+20, "conduction_bottom_at": "zone-boundary point k = (0, 0.5, 0)", "distance_to_the_next_conduction_band_eV": 0.0, "hole_mass_mₑ": 31, "hole_masses_by_direction_mₑ": {"at 2° from the normal to the bc plane": 17, "along b": 43, "at 2° from c": "over 50"}, "hole_density_of_states_mass_mₑ": 13, "effective_density_of_valence_states_at_300_K_per_cm3": 1.2e+21, "valence_top_at": "Γ", "distance_to_the_next_valence_band_eV": 0.0}, "structure": {"cell": {"a": 11.517, "b": 5.485, "c": 15.235, "beta": 121.37}, "sites": [["C", "4e", 0.0012, 0.242, 0.1256], ["C", "4e", 0.1477, 0.1939, 0.2061], ["C", "4e", 0.3068, 0.0535, 0.6797], ["C", "4e", 0.3509, 0.174, 0.0974], ["H", "4e", 0.0287, 0.6679, 0.4496], ["H", "4e", 0.0666, 0.6765, 0.3497], ["H", "4e", 0.1607, 0.0016, 0.2282], ["H", "4e", 0.1818, 0.1963, 0.775], ["H", "4e", 0.3069, 0.6091, 0.2196], ["H", "4e", 0.3937, 0.0927, 0.0558], ["H", "4e", 0.4137, 0.6592, 0.0597], ["H", "4e", 0.4578, -0.0198, 0.3675], ["N", "4e", 0.24, 0.2427, 0.1698], ["N", "4e", 0.2666, 0.0689, 0.1189], ["N", "4e", 0.378, 0.0928, 0.6344], ["N", "4e", 0.4656, 0.5795, 0.1315], ["Br", "4e", 0.0381, 0.0931, 0.3974], ["Br", "4e", 0.3244, 0.6912, 0.3919]], "relaxed_in": "r²SCAN+rVV10", "starting_structure": "a measured one from the Crystallography Open Database"}, "ground_state": {"method": "r²SCAN+rVV10", "program": "dft", "energy_above_hull_meV_per_atom": 334, "magnetic_order": "none"}, "notes_on_the_results": {"notes": ["Two bands meet at the conduction bottom, to within 5 meV.", "Holes, whose edge lies at Γ: 17.3 mₑ at 2° from the normal to the bc plane, 43.4 along b and 66 at 2° from c, with a harmonic mean of 31.2. Their density-of-states mass, with all bands and valleys, is 13.3 mₑ. At the edge's own wavevector, the next band lies 0.06 eV lower. Among the states within 0.1 eV of the edge, that vertical distance falls to zero."], "on_the_method": {"known_error": "We have no test on crystals of molecules or on bands as narrow as its electrons' and holes', whose masses depend strongly on the functional, and whose real carriers often hop as small polarons."}}, "run_times": {"this_property": ["r²SCAN+rVV10 single point with band energies, 6 runs (72 atoms, 12 k-points): from 23 s (bands at 21 k-points) to 3.0 min (bands at 320 k-points) on 16 vCPUs, summing to 11 min.", "BoltzTraP2, band interpolation and Boltzmann transport (72 atoms, 20 bands, 458 irreducible k-points): 10 s on 4 vCPUs (AMD EPYC).", "Together these used 2.9 vCPU-hours."]}}